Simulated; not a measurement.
{"formula": "Sr3Au9Ga2", "space_group": "Immm", "property": "Bader charges", "method": {"name": "r²SCAN, with Bader's analysis of the density", "program": "our DFT code", "known_error": "In our tests on over 100 crystals, our DFT code's and VASP's mean charges of an element differed by 0.01 e in the median, and by about 0.3 e at most, in perchlorates, where our DFT code's match a calculation with all the electrons."}, "notes": ["Sites are numbered by element in the order of the structure's list, and are given only where an element's atoms differ by 0.05 e or more.", "A Bader charge is not an oxidation state: in a salt it's usually smaller, and in an alloy it also counts how the atoms share the space.", "Our own script averages the atoms' charges, and gives any maximum of the density on a bond between two like atoms of a non-metal or metalloid to those atoms.", "Electrons between the atoms, as in an electride, count as an atom's unless the density has a maximum there.", "The values leave out spin–orbit coupling."], "structure": {"cell": {"a": 4.526, "b": 10.36, "c": 13.155}, "sites": [["Sr", "2a", 0, 0, 0], ["Sr", "4i", 0, 0, 0.3082], ["Au", "2d", 0.5, 0, 0.5], ["Au", "8l", 0, 0.2842, 0.1228], ["Au", "8l", 0, 0.3664, 0.3337], ["Ga", "4h", 0, 0.227, 0.5]], "relaxed_in": "r²SCAN", "starting_structure": "a calculated one from the Alexandria database"}, "values": {"mean_charges_e": {"Sr": 1.47, "Au": -0.59, "Ga": 0.47}, "charges_of_unlike_sites_e": {"Au1": -0.51, "Au2": -0.56, "Au3": -0.65}, "mean_basin_volumes_Å3": {"Sr": 18.3, "Au": 24.6, "Ga": 16.1}}, "ground_state": {"method": "r²SCAN", "program": "our DFT code", "energy_above_hull_meV_per_atom": 53, "magnetic_order": "none"}, "run_times": {"this_property": ["Our DFT code, r²SCAN single point with Bader charges (14 atoms, 288 k-points): 21 s on 16 vCPUs (AMD EPYC)."]}}